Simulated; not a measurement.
{"fragment": "CH3CH2CH3", "formula": "C3H8", "face": "Pt(111)", "about": "Part of a network of reactions for the thermal atomic layer deposition of Pt on itself. The slab was cut from the crystal at rev-vdW-DF2's lattice (a = 3.954 Å), and is 6.8 Å thick, with its lowest 50% of atoms held. In rev-vdW-DF2's tests of this slab with Cl, CO and an adatom, a finer k-mesh than the energies' moved an energy of adsorption by up to 0.02 eV (1.5%), a wider cell (where the site was the same) by 0.03 eV (1.7%), and more held layers by 0.04 eV (2.7%), where the percentages are of those energies' mean size.", "method": "Plane-wave PAW DFT. rev-vdW-DF2 made the structures and vibrations, from starts that learned potentials proposed, and r²SCAN+rVV10, optB88-vdW and RPBE are single points on those structures. optB88-vdW is close kin to rev-vdW-DF2, so their agreement shows little, and RPBE has no dispersion, so it binds large fragments too weakly. A star marks what is adsorbed. Each fragment is alone in its cell on a clean face, where a film that grows is crowded and rough. Energies are electronic, with no zero-point energy unless they say so. The slab is Pt76, with its lowest 38 atoms held, in a cell of 1.29 nm² by 25 Å, with a dipole correction. Its k-mesh is 2×2 shifted for structures and 3×3 shifted for energies, which are extrapolated from a Gaussian smearing of 0.2 eV. Each energy had a search for lower electronic states. rev-vdW-DF2's also tested for a magnet, and the other methods have spin only where it found one. Free molecules and solids were relaxed in rev-vdW-DF2 too, in cells and meshes of their own, and each method has one cutoff for them and the slab. Atoms count as bonded within 1.22 times the sum of their covalent radii plus 0.1 Å, and hollows of different stacking aren't told apart. Wavenumbers are with the slab held still, so by the reduced mass the stretch of a bond to one of its atoms is too low, by up to about half where that atom is much the lighter.", "search": "The learned potential PET-MAD relaxed 112 starts, which were made by docking it at random sites. It then tried 64 changes to the lowest. Another learned potential relaxed 144 more starts. DFT relaxed 4 of the proposed structures.", "known_errors": ["Against 9 binding energies of H, O and small molecules on Ru, Rh and Ir, derived from measurements, the mean absolute error was 0.33 eV (29% of the mean size) in rev-vdW-DF2, 0.49 (43%) in r²SCAN+rVV10, 0.33 (29%) in optB88-vdW and 0.29 (25%) in RPBE. In rev-vdW-DF2, all of them were too strong. RPBE's error is mostly that of NH₃ and two alkanes, which it binds too weakly or not at all. In rev-vdW-DF2, 7 differences between them of over 0.2 eV (0.61 on average) were 25% off, and 100% had the right sign. So rev-vdW-DF2 missed our pass mark (0.2 eV and 25%, with differences under 50% off and 85% right in sign). Trends between faces are barely tested. No measured case had a halogen, a precursor or a large ligand, or was on Mo or a compound.", "A random 75 early fragments were searched again, about three times as hard and from another seed. In rev-vdW-DF2 that found a state over 0.1 eV lower (3% of a mean formation energy) in 6 of them, by at most 0.8 eV. The larger ones among them had had about 50 to 65 starts on PET-MAD, where later ones have 112."], "adsorption_energy_eV": {"reaction": "CH3CH2CH3(g) → CH3CH2CH3*", "rev-vdW-DF2": -0.43, "r²SCAN+rVV10": -0.56, "optB88-vdW": -0.51, "RPBE": 0.27, "range": "0.83 eV, 188% of their mean size (0.13 eV without RPBE)", "signs": "differ, but only by RPBE's"}, "formation_energy_eV": {"reaction": "3 CH4(g) → CH3CH2CH3* + 2 H2(g)", "rev-vdW-DF2": 0.9, "r²SCAN+rVV10": 0.95, "optB88-vdW": 0.83, "RPBE": 1.88, "range": "1.05 eV, 92% of their mean size (0.12 eV without RPBE)", "signs": "agree"}, "desorption": {"about": "Whole, by detailed balance with an ideal gas, assuming that every collision sticks with no barrier, on 15 sites a nm². It may react sooner. The adsorbate's atoms vibrate harmonically on a rigid slab, with imaginary modes and those under 50 cm⁻¹ raised to that, which understates the entropy of what is loosely bound.", "°C": [200, 300, 400], "rev-vdW-DF2_zero_point_change_on_adsorbing_eV": -0.03, "free_energy_of_adsorption_at_10_Pa_eV": {"rev-vdW-DF2": [0.64, 0.86, 1.07], "r²SCAN+rVV10": [0.51, 0.73, 0.94], "optB88-vdW": [0.56, 0.78, 0.99]}, "log10_rate_constant_per_s": {"rev-vdW-DF2": [10.9, 11.6, 12.0], "r²SCAN+rVV10": [9.5, 10.4, 11.1], "optB88-vdW": [10.1, 10.9, 11.5], "range": [1.4, 1.2, 0.9]}, "unbound_at_this_structure_or_too_weakly_bound_for_a_rate_in": ["RPBE"]}, "in_rev-vdW-DF2": {"bonded": "no bond to the slab", "bonds_to_the_slab_Å": "none, and the nearest contact is 2.23 Å", "own_bonds_Å": {"C1–C5": 1.52, "C5–C8": 1.52}, "bader_charge_e": 0.04, "bader_charges_e": {"C1": 0.02, "C5": 0.05, "C8": 0.02}, "work_function_eV": {"clean": 5.95, "with_it": 5.59}, "largest_move_of_a_slab_atom_Å": 0.01, "wavenumbers_cm-1": "28 36 58 88 98 134 233 287 365 699 862 866 899 1043 1130 1140 1221 1302 1341 1356 1370 1405 1422 1424 1437 2585 2845 2849 2942 2959 2967 2999 3000", "structure_Å": "C1 0.00 0.00 3.37; H2 0.35 0.72 2.60; H3 0.58 -0.92 3.25; H4 0.25 0.43 4.36; C5 -1.50 -0.25 3.24; H6 -1.70 -0.71 2.23; H7 -1.83 -1.01 3.96; C8 -2.33 1.01 3.37; H9 -2.05 1.76 2.60; H10 -3.41 0.81 3.25; H11 -2.19 1.49 4.36"}, "run_times": ["a search for a fragment's poses with the learned potential PET-MAD (87 atoms): 706 s on 16 vCPUs (Intel Xeon).", "relaxations with a learned potential, and not DFT (87 atoms): 23 s on one shared H100.", "rev-vdW-DF2 relaxation of a slab, 5 runs (76 to 87 atoms): 85 to 1,236 s each on 16 vCPUs (AMD EPYC, Intel Xeon).", "rev-vdW-DF2 single point on a slab, with a search for lower electronic states, 3 runs (76 to 87 atoms): 26 to 502 s each on 16 vCPUs (AMD EPYC).", "r²SCAN+rVV10 single point on a slab, with a search for lower electronic states, 2 runs (76 to 87 atoms): 201 to 300 s each on 16 vCPUs (AMD EPYC).", "optB88-vdW single point on a slab, with a search for lower electronic states, 2 runs (76 to 87 atoms): 106 to 150 s each on 16 vCPUs (AMD EPYC, Intel Xeon).", "RPBE single point on a slab, with a search for lower electronic states, 2 runs (76 to 87 atoms): 88 to 101 s each on 16 vCPUs (AMD EPYC, Intel Xeon).", "rev-vdW-DF2 force constants of an adsorbate by finite differences in the DFT code, 2 runs (87 atoms): 764 to 2,399 s each on 16 vCPUs (AMD EPYC, Intel Xeon)."]}